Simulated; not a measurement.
{"series": "A free film of antipolar orthorhombic (Pbca) HfO2 with (100) faces, 6 layers of cations thick, at its crystal's own lattice, bare", "what_changes": "the cell, in which a larger one allows more reconstructions", "about": "These values are gathered from the members' own records, and the series may have further members that aren't given here. A pair of members is compared in the methods that have both. The methods disagree on it if two put it in opposite orders, each by more than any stated margin, and it's otherwise too close to tell if one is within that margin. Signs are counted likewise. A percentage is null where the mean size is within the margin. Agreement between methods doesn't show that they're right.", "quantities": [{"quantity": "the mean surface energy of its two faces, in J/m²", "methods_and_checks": ["Single points, in VASP unless another code is named, on r²SCAN+rVV10 structures that the learned potential PET-MAD searched, at 0 K with static nuclei. One-shot HSE06 is HSE06's energy and levels on r²SCAN+rVV10's orbitals, without self-consistency. r²SCAN+rVV10's bare surface energies, as means over Wulff shapes, against 17 measured on oxides, nearly all by calorimetry on powders: 28% off on average (our mark is 25%), and 7 are too large in size; the changes between them are 79% off (mark 50%), and 37 of 49 go the right way. This missed our marks. The measurements disagree too: monoclinic ZrO2 has 3.45 J/m² by its heat of solution (Radha et al., 2009), and 1.93 by that of adsorbing water (Drazin and Castro, 2015). r²SCAN+rVV10's shifts of the outer atoms, against 18 from diffraction on TiO2, Al2O3, MgO and ZnO: 64% off on average (our mark is 40%), and 12 are too large in size; 16 of 18 have the right sign. This missed our marks. A search with twice the effort, from another seed, found a lower form, by over 0.02 J/m², in 0 of 40 bare films that keep their phase. The largest gain was 0.00 J/m², or 0% of their mean surface energy. The records give the forms so found, but a film with no such start may have missed as much."], "members": [{"member": "1×1", "note": "A film that we count as having left this phase is 0.37 J/m² lower in r²SCAN+rVV10. Any faces with which it leaves its phase are passed over, so its faces needn't be those that it has at other thicknesses.", "r²SCAN+rVV10": 2.371, "r²SCAN": 2.112, "PBEsol": 1.949, "LDA": 2.168, "one-shot HSE06": 1.958, "HSE06": 1.951}, {"member": "1×2", "note": "A film that we count as having left this phase is 0.29 J/m² lower in r²SCAN+rVV10. Any faces with which it leaves its phase are passed over, so its faces needn't be those that it has at other thicknesses. It may be partway to the polar orthorhombic (Pca2₁) phase, whose crystal, turned and evenly strained, fits its middle better than its own does: the atoms are a root-mean-square 0.23 Å off, against 0.26. It lies on another cut of the crystal than the one that breaks the fewest bonds, on which it ended higher or left its phase. Like films may lie on either cut, and a difference between them can be mainly due to that. Though it passes our marks, it may lie between the polar and antipolar phases, so its energy and stress aren't counted as its faces' own. It isn't the lowest form, as in the face's smallest cell a film that we count as having left this phase lies 0.33 J/m² lower in r²SCAN+rVV10."}, {"member": "2×1", "note": "It isn't the lowest form, as in the face's smallest cell a film that we count as having left this phase lies 0.24 J/m² lower in r²SCAN+rVV10.", "r²SCAN+rVV10": 2.244, "r²SCAN": 1.951, "PBEsol": 1.819, "LDA": 2.089, "one-shot HSE06": 1.762, "HSE06": 1.755}], "agreement": {"margin": 0.02, "all methods": {"on_each_member's_sign": {"agree": 2, "disagree": 0}, "on_each_pair's_order": {"agree": 1, "disagree": 0}}, "r²SCAN against r²SCAN+rVV10": {"on_each_member's_sign": {"agree": 2, "disagree": 0}, "on_each_pair's_order": {"agree": 1, "disagree": 0}, "mean_difference": -0.276, "mean_absolute_difference_as_percent_of_the_mean_size": 12.0, "mean_absolute_difference_in_changes_between_members_as_percent_of_their_mean_size": 26.8}, "PBEsol against r²SCAN+rVV10": {"on_each_member's_sign": {"agree": 2, "disagree": 0}, "on_each_pair's_order": {"agree": 1, "disagree": 0}, "mean_difference": -0.424, "mean_absolute_difference_as_percent_of_the_mean_size": 18.4, "mean_absolute_difference_in_changes_between_members_as_percent_of_their_mean_size": 2.4}, "LDA against r²SCAN+rVV10": {"on_each_member's_sign": {"agree": 2, "disagree": 0}, "on_each_pair's_order": {"agree": 1, "disagree": 0}, "mean_difference": -0.179, "mean_absolute_difference_as_percent_of_the_mean_size": 7.8, "mean_absolute_difference_in_changes_between_members_as_percent_of_their_mean_size": 37.8}, "one-shot HSE06 against r²SCAN+rVV10": {"on_each_member's_sign": {"agree": 2, "disagree": 0}, "on_each_pair's_order": {"agree": 1, "disagree": 0}, "mean_difference": -0.448, "mean_absolute_difference_as_percent_of_the_mean_size": 19.4, "mean_absolute_difference_in_changes_between_members_as_percent_of_their_mean_size": 54.3}, "HSE06 against r²SCAN+rVV10": {"on_each_member's_sign": {"agree": 2, "disagree": 0}, "on_each_pair's_order": {"agree": 1, "disagree": 0}, "mean_difference": -0.455, "mean_absolute_difference_as_percent_of_the_mean_size": 19.7, "mean_absolute_difference_in_changes_between_members_as_percent_of_their_mean_size": 54.3}}}, {"quantity": "the film's energy over the compound's usual crystal, in meV per cation", "methods_and_checks": ["Single points, in VASP unless another code is named, on r²SCAN+rVV10 structures that the learned potential PET-MAD searched, at 0 K with static nuclei. One-shot HSE06 is HSE06's energy and levels on r²SCAN+rVV10's orbitals, without self-consistency. r²SCAN+rVV10's bare surface energies, as means over Wulff shapes, against 17 measured on oxides, nearly all by calorimetry on powders: 28% off on average (our mark is 25%), and 7 are too large in size; the changes between them are 79% off (mark 50%), and 37 of 49 go the right way. This missed our marks. The measurements disagree too: monoclinic ZrO2 has 3.45 J/m² by its heat of solution (Radha et al., 2009), and 1.93 by that of adsorbing water (Drazin and Castro, 2015). r²SCAN+rVV10's shifts of the outer atoms, against 18 from diffraction on TiO2, Al2O3, MgO and ZnO: 64% off on average (our mark is 40%), and 12 are too large in size; 16 of 18 have the right sign. This missed our marks. A search with twice the effort, from another seed, found a lower form, by over 0.02 J/m², in 0 of 40 bare films that keep their phase. The largest gain was 0.00 J/m², or 0% of their mean surface energy. The records give the forms so found, but a film with no such start may have missed as much."], "members": [{"member": "1×1", "note": "A film that we count as having left this phase is 0.37 J/m² lower in r²SCAN+rVV10. Any faces with which it leaves its phase are passed over, so its faces needn't be those that it has at other thicknesses.", "r²SCAN+rVV10": 672.4, "r²SCAN": 621.8, "PBEsol": 575.3, "LDA": 622.0, "one-shot HSE06": 592.4, "HSE06": 591.5}, {"member": "1×2", "note": "A film that we count as having left this phase is 0.29 J/m² lower in r²SCAN+rVV10. Any faces with which it leaves its phase are passed over, so its faces needn't be those that it has at other thicknesses. It may be partway to the polar orthorhombic (Pca2₁) phase, whose crystal, turned and evenly strained, fits its middle better than its own does: the atoms are a root-mean-square 0.23 Å off, against 0.26. It lies on another cut of the crystal than the one that breaks the fewest bonds, on which it ended higher or left its phase. Like films may lie on either cut, and a difference between them can be mainly due to that. Though it passes our marks, it may lie between the polar and antipolar phases, so its energy and stress aren't counted as its faces' own. It isn't the lowest form, as in the face's smallest cell a film that we count as having left this phase lies 0.33 J/m² lower in r²SCAN+rVV10.", "r²SCAN+rVV10": 661.9, "r²SCAN": 597.9, "PBEsol": 561.9, "LDA": 630.1, "one-shot HSE06": 554.7, "HSE06": 553.5}, {"member": "2×1", "note": "It isn't the lowest form, as in the face's smallest cell a film that we count as having left this phase lies 0.24 J/m² lower in r²SCAN+rVV10.", "r²SCAN+rVV10": 637.7, "r²SCAN": 577.8, "PBEsol": 539.7, "LDA": 600.4, "one-shot HSE06": 538.9, "HSE06": 538.0}], "agreement": {"margin": 3.0, "all methods": {"on_each_member's_sign": {"agree": 3, "disagree": 0}, "on_each_pair's_order": {"agree": 2, "disagree": 1}}, "r²SCAN against r²SCAN+rVV10": {"on_each_member's_sign": {"agree": 3, "disagree": 0}, "on_each_pair's_order": {"agree": 3, "disagree": 0}, "mean_difference": -58.2, "mean_absolute_difference_as_percent_of_the_mean_size": 8.8, "mean_absolute_difference_in_changes_between_members_as_percent_of_their_mean_size": 38.6}, "PBEsol against r²SCAN+rVV10": {"on_each_member's_sign": {"agree": 3, "disagree": 0}, "on_each_pair's_order": {"agree": 3, "disagree": 0}, "mean_difference": -98.4, "mean_absolute_difference_as_percent_of_the_mean_size": 15.0, "mean_absolute_difference_in_changes_between_members_as_percent_of_their_mean_size": 8.4}, "LDA against r²SCAN+rVV10": {"on_each_member's_sign": {"agree": 3, "disagree": 0}, "on_each_pair's_order": {"agree": 2, "disagree": 1}, "mean_difference": -39.8, "mean_absolute_difference_as_percent_of_the_mean_size": 6.1, "mean_absolute_difference_in_changes_between_members_as_percent_of_their_mean_size": 53.6}, "one-shot HSE06 against r²SCAN+rVV10": {"on_each_member's_sign": {"agree": 3, "disagree": 0}, "on_each_pair's_order": {"agree": 3, "disagree": 0}, "mean_difference": -95.3, "mean_absolute_difference_as_percent_of_the_mean_size": 14.5, "mean_absolute_difference_in_changes_between_members_as_percent_of_their_mean_size": 78.4}, "HSE06 against r²SCAN+rVV10": {"on_each_member's_sign": {"agree": 3, "disagree": 0}, "on_each_pair's_order": {"agree": 3, "disagree": 0}, "mean_difference": -96.3, "mean_absolute_difference_as_percent_of_the_mean_size": 14.7, "mean_absolute_difference_in_changes_between_members_as_percent_of_their_mean_size": 79.3}}}, {"quantity": "the film's gap, in eV", "methods_and_checks": ["Single points, in VASP unless another code is named, on r²SCAN+rVV10 structures that the learned potential PET-MAD searched, at 0 K with static nuclei. One-shot HSE06 is HSE06's energy and levels on r²SCAN+rVV10's orbitals, without self-consistency. The crystals' ionisation energies in HSE06, one-shot or self-consistent, against 9 from photoemission on oxides and GaN: 7% off on average (our mark is 10%), and 3 are too large in size; the changes between them are 71% off (mark 50%), and 24 of 27 go the right way. This missed our marks. A search with twice the effort, from another seed, found a lower form, by over 0.02 J/m², in 0 of 40 bare films that keep their phase. The largest gain was 0.00 J/m², or 0% of their mean surface energy. The records give the forms so found, but a film with no such start may have missed as much. One-shot gaps are wider than self-consistent ones by 10% in TiO2, 32% in CeO2, and within 5% of them in our other compounds that had both."], "members": [{"member": "1×1", "note": "A film that we count as having left this phase is 0.37 J/m² lower in r²SCAN+rVV10. Any faces with which it leaves its phase are passed over, so its faces needn't be those that it has at other thicknesses.", "r²SCAN+rVV10": 4.32, "one-shot HSE06": 5.5, "HSE06": 5.39}, {"member": "1×2", "note": "A film that we count as having left this phase is 0.29 J/m² lower in r²SCAN+rVV10. Any faces with which it leaves its phase are passed over, so its faces needn't be those that it has at other thicknesses. It may be partway to the polar orthorhombic (Pca2₁) phase, whose crystal, turned and evenly strained, fits its middle better than its own does: the atoms are a root-mean-square 0.23 Å off, against 0.26. It lies on another cut of the crystal than the one that breaks the fewest bonds, on which it ended higher or left its phase. Like films may lie on either cut, and a difference between them can be mainly due to that. Though it passes our marks, it may lie between the polar and antipolar phases, so its energy and stress aren't counted as its faces' own. It isn't the lowest form, as in the face's smallest cell a film that we count as having left this phase lies 0.33 J/m² lower in r²SCAN+rVV10.", "r²SCAN+rVV10": 4.47, "one-shot HSE06": 5.66, "HSE06": 5.55}, {"member": "2×1", "note": "It isn't the lowest form, as in the face's smallest cell a film that we count as having left this phase lies 0.24 J/m² lower in r²SCAN+rVV10.", "r²SCAN+rVV10": 4.36, "one-shot HSE06": 5.57, "HSE06": 5.44}], "agreement": {"margin": 0.05, "all methods": {"on_each_member's_sign": {"agree": 3, "disagree": 0}, "on_each_pair's_order": {"agree": 2, "disagree": 0, "too_close_to_tell": 1}}, "one-shot HSE06 against r²SCAN+rVV10": {"on_each_member's_sign": {"agree": 3, "disagree": 0}, "on_each_pair's_order": {"agree": 2, "disagree": 0, "too_close_to_tell": 1}, "mean_difference": 1.19, "mean_absolute_difference_as_percent_of_the_mean_size": 27.2, "mean_absolute_difference_in_changes_between_members_as_percent_of_their_mean_size": 20.0}, "HSE06 against r²SCAN+rVV10": {"on_each_member's_sign": {"agree": 3, "disagree": 0}, "on_each_pair's_order": {"agree": 2, "disagree": 0, "too_close_to_tell": 1}, "mean_difference": 1.08, "mean_absolute_difference_as_percent_of_the_mean_size": 24.6, "mean_absolute_difference_in_changes_between_members_as_percent_of_their_mean_size": 6.7}}}, {"quantity": "the crystal's ionisation energy through the film's faces, as their mean, in eV", "methods_and_checks": ["Single points, in VASP unless another code is named, on r²SCAN+rVV10 structures that the learned potential PET-MAD searched, at 0 K with static nuclei. One-shot HSE06 is HSE06's energy and levels on r²SCAN+rVV10's orbitals, without self-consistency. The crystals' ionisation energies in HSE06, one-shot or self-consistent, against 9 from photoemission on oxides and GaN: 7% off on average (our mark is 10%), and 3 are too large in size; the changes between them are 71% off (mark 50%), and 24 of 27 go the right way. This missed our marks. A search with twice the effort, from another seed, found a lower form, by over 0.02 J/m², in 0 of 40 bare films that keep their phase. The largest gain was 0.00 J/m², or 0% of their mean surface energy. The records give the forms so found, but a film with no such start may have missed as much. One-shot gaps are wider than self-consistent ones by 10% in TiO2, 32% in CeO2, and within 5% of them in our other compounds that had both."], "members": [{"member": "1×1", "note": "A film that we count as having left this phase is 0.37 J/m² lower in r²SCAN+rVV10. Any faces with which it leaves its phase are passed over, so its faces needn't be those that it has at other thicknesses.", "r²SCAN+rVV10": 7.98, "one-shot HSE06": 8.74, "HSE06": 8.73}, {"member": "1×2", "note": "A film that we count as having left this phase is 0.29 J/m² lower in r²SCAN+rVV10. Any faces with which it leaves its phase are passed over, so its faces needn't be those that it has at other thicknesses. It may be partway to the polar orthorhombic (Pca2₁) phase, whose crystal, turned and evenly strained, fits its middle better than its own does: the atoms are a root-mean-square 0.23 Å off, against 0.26. It lies on another cut of the crystal than the one that breaks the fewest bonds, on which it ended higher or left its phase. Like films may lie on either cut, and a difference between them can be mainly due to that. Though it passes our marks, it may lie between the polar and antipolar phases, so its energy and stress aren't counted as its faces' own. It isn't the lowest form, as in the face's smallest cell a film that we count as having left this phase lies 0.33 J/m² lower in r²SCAN+rVV10."}, {"member": "2×1", "note": "It isn't the lowest form, as in the face's smallest cell a film that we count as having left this phase lies 0.24 J/m² lower in r²SCAN+rVV10.", "r²SCAN+rVV10": 8.68, "one-shot HSE06": 9.44, "HSE06": 9.48}], "agreement": {"margin": 0.05, "all methods": {"on_each_member's_sign": {"agree": 2, "disagree": 0}, "on_each_pair's_order": {"agree": 1, "disagree": 0}}, "one-shot HSE06 against r²SCAN+rVV10": {"on_each_member's_sign": {"agree": 2, "disagree": 0}, "on_each_pair's_order": {"agree": 1, "disagree": 0}, "mean_difference": 0.76, "mean_absolute_difference_as_percent_of_the_mean_size": 9.1, "mean_absolute_difference_in_changes_between_members_as_percent_of_their_mean_size": 0.0}, "HSE06 against r²SCAN+rVV10": {"on_each_member's_sign": {"agree": 2, "disagree": 0}, "on_each_pair's_order": {"agree": 1, "disagree": 0}, "mean_difference": 0.775, "mean_absolute_difference_as_percent_of_the_mean_size": 9.3, "mean_absolute_difference_in_changes_between_members_as_percent_of_their_mean_size": 7.1}}}, {"quantity": "the mean surface stress, in N/m", "methods_and_checks": ["Single points, in VASP unless another code is named, on r²SCAN+rVV10 structures that the learned potential PET-MAD searched, at 0 K with static nuclei. One-shot HSE06 is HSE06's energy and levels on r²SCAN+rVV10's orbitals, without self-consistency. It hasn't been checked against measurements. A search with twice the effort, from another seed, found a lower form, by over 0.02 J/m², in 0 of 40 bare films that keep their phase. The largest gain was 0.00 J/m², or 0% of their mean surface energy. The records give the forms so found, but a film with no such start may have missed as much."], "members": [{"member": "1×1", "note": "A film that we count as having left this phase is 0.37 J/m² lower in r²SCAN+rVV10. Any faces with which it leaves its phase are passed over, so its faces needn't be those that it has at other thicknesses.", "r²SCAN+rVV10": -0.75}, {"member": "1×2", "note": "A film that we count as having left this phase is 0.29 J/m² lower in r²SCAN+rVV10. Any faces with which it leaves its phase are passed over, so its faces needn't be those that it has at other thicknesses. It may be partway to the polar orthorhombic (Pca2₁) phase, whose crystal, turned and evenly strained, fits its middle better than its own does: the atoms are a root-mean-square 0.23 Å off, against 0.26. It lies on another cut of the crystal than the one that breaks the fewest bonds, on which it ended higher or left its phase. Like films may lie on either cut, and a difference between them can be mainly due to that. Though it passes our marks, it may lie between the polar and antipolar phases, so its energy and stress aren't counted as its faces' own. It isn't the lowest form, as in the face's smallest cell a film that we count as having left this phase lies 0.33 J/m² lower in r²SCAN+rVV10."}, {"member": "2×1", "note": "It isn't the lowest form, as in the face's smallest cell a film that we count as having left this phase lies 0.24 J/m² lower in r²SCAN+rVV10.", "r²SCAN+rVV10": -0.75}]}]}